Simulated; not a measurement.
{"material": "GaSe-type Ga₂SSe (S–Ga–Ga–Se from the bottom) on GaSe-type Ga₂SSe (Se–Ga–Ga–S from the bottom), antiparallel", "series": ["One layer on GaSe-type Ga₂SSe (Se–Ga–Ga–S from the bottom), antiparallel, on a common lattice: the upper layer changes", "GaSe-type Ga₂SSe (S–Ga–Ga–Se from the bottom) on one layer, antiparallel, on a common lattice: the lower layer changes", "Bilayers of one compound, of GaSe's type, with a centre of inversion: the compound changes"], "method": "Plane-wave PAW DFT in VASP, with static nuclei and a dipole correction, for a free-standing stack. It's relaxed in r²SCAN+rVV10 at 480 eV and 12×12 k-points, and again in each of rev-vdW-DF2, optB86b-vdW and LDA, on that method's own lattice. The lattice is the lone layer's. HSE06-D3(BJ) gives single points on the r²SCAN+rVV10 structures, at 350 eV and 9×9 k-points. Levels are generalised Kohn–Sham ones, on the mesh and the lines of symmetry, or for HSE06 on its mesh and at the main method's edges and valleys. Spin–orbit coupling is left out unless it's named, and starts with spin were tried in r²SCAN+rVV10. Each layer's type of structure is assumed, and it may never have been made in that form. The whole upper layer is shifted along the cell's long diagonal, and at each shift only its mean place in the plane is held. Each stacking keeps its symmetry, which in the hollows is threefold. Barriers and stresses are read from a Fourier series through those energies and slopes. Real bilayers switch by moving their walls, so the barrier gives no coercive field. The FFT grids are set by hand, so that compared runs share them, and VASP warns wherever one is under its accurate size.", "definitions": "In the eclipsed stacking the facing anions lie over each other, and the hollow ones are a third and two thirds of the cell's long diagonal from it. A stacking's letters are its planes' sites from the bottom, with capitals for the anions and a space between layers. Two layers are parallel if the sites run the same way from the first plane of each to its second. The binding energy is against the layers alone on the same lattice, per area of one interface, and a spacing is between the facing planes of atoms.", "known_errors": ["Against measurements, r²SCAN+rVV10's mean absolute error, as a share of their mean, is 16% for the steps of BN's and four dichalcogenides' parallel stacks of 2 to 6 layers (chiefly Wang et al., arXiv:2108.07659, and Cao et al., arXiv:2407.20303; 14 values, mostly too low; 18% in changes between like cases, with 13 of 16 the right way; mark met); 2.8% for a BN bilayer's steps up to 1.7 GPa (arXiv:2609.30491; 5 values, mostly too high; 13% in changes between like cases, with 10 of 10 the right way; mark met); 6% for the splittings at K between the layers of WSe₂ (2 values; 36% in changes between like cases, with 1 of 1 the right way; mark met); 7% for bilayers' shear modes (10 values, mostly too low; 29% in changes between like cases, with 4 of 4 the right way; mark met); 6% for their breathing modes (7 values, mostly too low; 48% in changes between like cases, with 5 of 5 the right way; mark met); 51% for a shear wall's width in WS₂ (Weston et al., arXiv:1911.12664, who don't define it; 1 value, too high; mark missed); 0.3% for hexagonal layers' lattice constants, against their bulk crystals' (11 values, mostly too high; 2.2% in changes between like cases, with 53 of 53 the right way; mark met); 1.6% for the distances between layers' middles, against their bulk crystals' (13 values, mostly too high; 3.4% in changes between like cases, with 67 of 67 the right way; mark met). The marks are our own, and were set beforehand.", "Barriers and binding energies weren't checked against measurements. In an early sample of these bilayers, the bridge's energy differs from the RPA's by 6% (40 cases, and 30% at worst) in r²SCAN+rVV10, and by 77% (40 cases, mostly above, and 124% at worst) in HSE06-D3(BJ). Neither the RPA nor HSE06-D3(BJ) has its own spacings, on which that energy depends steeply.", "The LDA has no long-range dispersion. Its binding energies in an early sample of bilayers differ from r²SCAN+rVV10's by 34% (144 cases, mostly below, and 50% at worst).", "In an early sample, Quantum ESPRESSO differs from VASP by 7% (47 cases, mostly below, and at worst −9.9 against +1.9 mV) in the step, and 11% (56 cases, mostly below, and 18% at worst) in the bridge's energy. Each such percentage is the sum of the differences' sizes over the sum of the values'. A later case can differ by more than the sample's worst.", "A Janus layer's own step differs between the codes through Quantum ESPRESSO's potentials, which were made for PBE. In one MoSSe layer its step is 11% under VASP's with PseudoDojo's and 5% over with SG15's, while harder potentials move VASP's by under 2%.", "Band edges and gaps weren't checked against measurements. These methods' gaps, HSE06's included, are usually under a free layer's quasiparticle gap."], "doubts": ["Some of these results are doubtful; see the notes after them."], "layers_from_the_bottom": [{"layer": "GaSe-type Ga₂SSe (Se–Ga–Ga–S from the bottom)", "structure": "of GaSe's type", "r²SCAN+rVV10": {"own_lattice_constant_A": 3.664, "strain_percent": 0.0, "size_of_its_own_step_V": 0.216}}, {"layer": "GaSe-type Ga₂SSe (S–Ga–Ga–Se from the bottom)", "structure": "of GaSe's type", "r²SCAN+rVV10": {"own_lattice_constant_A": 3.664, "strain_percent": 0.0, "size_of_its_own_step_V": 0.216}}], "symmetry": "The pair has a centre of inversion at every shift, so no stacking has a dipole, and it isn't a sliding ferroelectric.", "lattice_constant_A": {"r²SCAN+rVV10": 3.664, "rev-vdW-DF2": 3.693, "optB86b-vdW": 3.684, "LDA": 3.62}, "binding_energy_in_the_lower_hollow_meV_per_A2": {"r²SCAN+rVV10": 15.07, "LDA": 8.65}, "stackings": {"first hollow": {"sites": "AbbA BaaB", "spacing_A": {"r²SCAN+rVV10": 3.19, "rev-vdW-DF2": 3.138, "optB86b-vdW": 3.134, "LDA": 3.031}, "upward_force_left_on_the_upper_layer_eV_per_A_per_cell": {"HSE06-D3(BJ)": -0.063}, "shear_mode_of_rigid_layers_per_cm": {"r²SCAN+rVV10": 14.6, "rev-vdW-DF2": 14.1, "optB86b-vdW": 14.3, "LDA": 14.9}, "breathing_mode_of_rigid_layers_per_cm": {"r²SCAN+rVV10": 27.9, "rev-vdW-DF2": 28.0, "optB86b-vdW": 28.3, "LDA": 28.2}, "gap_eV": {"r²SCAN+rVV10": 2.244, "rev-vdW-DF2": 1.692, "rev-vdW-DF2 with spin–orbit coupling": 1.68, "optB86b-vdW": 1.777, "LDA": 1.83, "HSE06": 2.703}, "valence_and_conduction_edges_against_the_vacuum_above_eV": {"r²SCAN+rVV10": [-5.863, -3.619], "rev-vdW-DF2": [-5.792, -4.1], "rev-vdW-DF2 with spin–orbit coupling": [-5.774, -4.095], "optB86b-vdW": [-5.763, -3.986], "LDA": [-5.756, -3.925], "HSE06": [-6.154, -3.451]}, "their_places": {"r²SCAN+rVV10": ["0.14 of the way from Γ to K, with 50% and 50% on the layers from the bottom", "0.96 of the way from Γ to M, with 50% and 50% on the layers from the bottom"], "rev-vdW-DF2 with spin–orbit coupling": ["0.14 of the way from Γ to K, with 50% and 50% on the layers from the bottom", "Γ, with 50% and 50% on the layers from the bottom"], "HSE06": ["0.14 of the way from Γ to K, with 50% and 50% on the layers from the bottom", "M, with 50% and 50% on the layers from the bottom"]}}, "second hollow": {"sites": "AbbA CbbC", "energy_over_the_first_hollow_meV_per_cell": {"r²SCAN+rVV10": 1.54, "optB86b-vdW": -3.75, "LDA": -1.49, "HSE06-D3(BJ)": -3.84}, "spacing_A": {"r²SCAN+rVV10": 3.136, "rev-vdW-DF2": 3.046, "optB86b-vdW": 3.052, "LDA": 2.917}, "upward_force_left_on_the_upper_layer_eV_per_A_per_cell": {"HSE06-D3(BJ)": -0.061}, "shear_mode_of_rigid_layers_per_cm": {"r²SCAN+rVV10": 15.5, "rev-vdW-DF2": 16.3, "optB86b-vdW": 16.3, "LDA": 17.5}, "breathing_mode_of_rigid_layers_per_cm": {"r²SCAN+rVV10": 26.1, "rev-vdW-DF2": 26.4, "optB86b-vdW": 26.5, "LDA": 25.9}, "gap_eV": {"r²SCAN+rVV10": 2.167, "rev-vdW-DF2": 1.629, "rev-vdW-DF2 with spin–orbit coupling": 1.617, "optB86b-vdW": 1.717, "LDA": 1.696, "HSE06": 2.661}, "valence_and_conduction_edges_against_the_vacuum_above_eV": {"r²SCAN+rVV10": [-5.838, -3.671], "rev-vdW-DF2": [-5.754, -4.125], "rev-vdW-DF2 with spin–orbit coupling": [-5.737, -4.121], "optB86b-vdW": [-5.728, -4.012], "LDA": [-5.699, -4.003], "HSE06": [-6.128, -3.467]}, "their_places": {"r²SCAN+rVV10": ["0.14 of the way from Γ to K, with 50% and 50% on the layers from the bottom", "M, with 50% and 50% on the layers from the bottom"], "rev-vdW-DF2 with spin–orbit coupling": ["0.14 of the way from Γ to K, with 50% and 50% on the layers from the bottom", "Γ, with 50% and 50% on the layers from the bottom"], "HSE06": ["0.14 of the way from Γ to K, with 50% and 50% on the layers from the bottom", "M, with 50% and 50% on the layers from the bottom"]}}, "bridge": {"sites": "midway between the hollows", "energy_over_the_first_hollow_meV_per_cell": {"r²SCAN+rVV10": 15.57, "LDA": 14.48, "HSE06-D3(BJ)": 18.01}, "spacing_A": {"r²SCAN+rVV10": 3.281, "LDA": 3.13}, "upward_force_left_on_the_upper_layer_eV_per_A_per_cell": {"HSE06-D3(BJ)": -0.06}}, "eclipsed": {"sites": "AbbA AccA", "energy_over_the_first_hollow_meV_per_cell": {"r²SCAN+rVV10": 69.61, "optB86b-vdW": 69.83, "LDA": 56.63, "HSE06-D3(BJ)": 95.12}, "spacing_A": {"r²SCAN+rVV10": 3.836, "rev-vdW-DF2": 3.752, "optB86b-vdW": 3.743, "LDA": 3.732}, "upward_force_left_on_the_upper_layer_eV_per_A_per_cell": {"HSE06-D3(BJ)": -0.059}}}, "sliding_between_the_hollows": {"methods_agree_on_the_lower_hollow": "no", "barrier_from_the_lower_hollow_meV_per_cell": {"r²SCAN+rVV10": 15.64, "LDA": 16.0}, "barrier_from_the_lower_hollow_meV_per_A2": {"r²SCAN+rVV10": 1.345, "LDA": 1.409}, "barrier_from_the_higher_hollow_meV_per_cell": {"r²SCAN+rVV10": 14.1, "LDA": 14.51}, "largest_shear_stress_out_of_the_lower_hollow_MPa": {"r²SCAN+rVV10": 312.0, "optB86b-vdW": 350.0, "LDA": 364.0}}, "r²SCAN+rVV10_along_the_long_diagonal": {"shift_from_the_eclipsed_stacking_A": [0.0, 1.058, 2.115, 2.644, 3.173, 3.702, 4.231, 5.289], "energy_meV_per_cell": [69.61, 43.81, 0.0, 8.33, 15.57, 10.06, 1.54, 44.93], "spacing_A": [3.836, 3.55, 3.19, 3.251, 3.281, 3.212, 3.136, 3.548]}, "r²SCAN+rVV10_structure_in_the_first_hollow": {"cell_A": [[3.1732, -1.8321, 0.0], [3.1732, 1.8321, 0.0], [0.0, 0.0, 27.0]], "fractional_positions": {"Se": "0.0000 0.0000 0.2680; 0.3333 0.3333 0.7320", "Ga": "0.3333 0.3333 0.3125; 0.3333 0.3333 0.4026; 0.0000 0.0000 0.5974; 0.0000 0.0000 0.6875", "S": "0.0000 0.0000 0.4409; 0.3333 0.3333 0.5591"}}, "notes_on_the_results": {"doubts": ["In r²SCAN+rVV10 a smooth curve misses the calculated energies or slopes by over 5% of the barrier, so what is read from that curve is rough. r²SCAN+rVV10's curve is instead drawn through its energies alone, since its forces can ripple across the FFT grid."]}, "run_times": ["r²SCAN+rVV10 relaxation in VASP, 3 runs (4 atoms): 152 to 804 s each on 8 vCPUs (AMD EPYC, Intel Xeon).", "r²SCAN+rVV10 relaxation in VASP, 3 runs (8 atoms): 648 to 821 s each on 16 vCPUs (AMD EPYC).", "r²SCAN+rVV10 relaxation in VASP, 6 runs (8 atoms): 683 to 1,055 s each on 32 vCPUs (AMD EPYC, Intel Xeon).", "r²SCAN+rVV10 single point and bands in VASP, 2 runs (8 atoms): 256 to 306 s each on 32 vCPUs (AMD EPYC).", "r²SCAN+rVV10 single points in VASP, 2 runs (8 atoms): 918 to 970 s each on 16 vCPUs (AMD EPYC).", "rev-vdW-DF2 relaxation in VASP, 5 runs (4 to 8 atoms): 105 to 401 s each on 8 vCPUs (AMD EPYC).", "rev-vdW-DF2 relaxation in VASP, 5 runs (8 atoms): 310 to 521 s each on 16 vCPUs (AMD EPYC, Intel Xeon).", "rev-vdW-DF2 single point and bands in VASP, 2 runs (8 atoms): 148 to 177 s each on 16 vCPUs (AMD EPYC).", "rev-vdW-DF2 single point and bands with spin–orbit coupling in VASP, 2 runs (8 atoms): 567 to 715 s each on 32 vCPUs (AMD EPYC).", "rev-vdW-DF2 single points in VASP, 2 runs (8 atoms): 495 to 694 s each on 8 vCPUs (AMD EPYC, Intel Xeon).", "optB86b-vdW relaxation in VASP, 5 runs (4 to 8 atoms): 99 to 400 s each on 8 vCPUs (AMD EPYC, Intel Xeon).", "optB86b-vdW relaxation in VASP, 5 runs (8 atoms): 244 to 360 s each on 16 vCPUs (AMD EPYC).", "optB86b-vdW single point and bands in VASP, 2 runs (8 atoms): 187 to 436 s each on 16 vCPUs (AMD EPYC).", "optB86b-vdW single points in VASP, 2 runs (8 atoms): 637 to 671 s each on 8 vCPUs (AMD EPYC).", "LDA relaxation in VASP, 5 runs (4 to 8 atoms): 103 to 554 s each on 8 vCPUs (AMD EPYC).", "LDA relaxation in VASP, 5 runs (8 atoms): 288 to 399 s each on 16 vCPUs (AMD EPYC).", "LDA single point and bands in VASP, 2 runs (8 atoms): 124 to 125 s each on 16 vCPUs (AMD EPYC, Intel Xeon).", "LDA single points in VASP, 2 runs (8 atoms): 592 to 603 s each on 8 vCPUs (AMD EPYC).", "HSE06-D3(BJ) single point in VASP, 4 runs (8 atoms): 1,298 to 2,945 s each on 32 vCPUs (AMD EPYC, Intel Xeon).", "r²SCAN+rVV10 single points with spin in VASP, 2 runs (8 atoms): 850 to 870 s each on 16 vCPUs (AMD EPYC, Intel Xeon).", "r²SCAN+rVV10 single points of the layers, together and alone, in VASP, 2 runs (8 atoms): 334 to 362 s each on 16 vCPUs (AMD EPYC)."]}